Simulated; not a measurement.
{"formula": "NiCr3(SO4)6", "space_group": "R3", "property": "refractive index and optical absorption", "method": {"name": "r²SCAN+U by independent particles, moved to HSE06's gap, without excitons, local fields, phonons or spin–orbit coupling", "program": "dft", "known_error": "We have no test on magnets, and in our tests on 54 other crystals with direct gaps over 1.2 eV, it missed the refractive index measured below the gap by 3% on average."}, "notes": ["HSE06 can hold up moments and open a false gap in a compound that is really a metal, as many with one d electron or a mixed valence are.", "The onsets share the error of HSE06's gap. In our tests on 44 magnetic insulators of 3d metals, HSE06 missed the measured gap, mostly an edge of absorption, by 0.7 eV on average, and was usually too wide.", "Coordinates of k are in the reciprocal axes of the conventional cell.", "The remaining notes are on the crystal's structure and ground state.", "In our tests on oxides, the gap in r²SCAN with a U missed measured ones by 0.5 eV on average, and was about as often too wide as too narrow.", "r²SCAN+U can choose the wrong magnetic order, or give one to a crystal that really has none."], "caution": "Some of these results are doubtful; see the notes after them.", "structure": {"cell": {"a": 8.136, "c": 22.059}, "sites": [["Ni", "3a", 0, 0, -0.0006], ["Cr", "3a", 0, 0, 0.2064], ["Cr", "3a", 0, 0, 0.4937], ["Cr", "3a", 0, 0, 0.6995], ["S", "9b", 0.001, 0.7097, 0.0992], ["S", "9b", 0.0504, 0.3777, 0.2673], ["O", "9b", -0.0154, 0.1897, 0.5424], ["O", "9b", 0.0471, 0.8316, 0.442], ["O", "9b", 0.0864, 0.8612, 0.7489], ["O", "9b", 0.0867, 0.853, 0.0521], ["O", "9b", 0.1418, 0.6875, 0.8238], ["O", "9b", 0.1624, 0.4659, 0.9296], ["O", "9b", 0.1872, 0.4281, 0.6138], ["O", "9b", 0.1996, 0.4448, 0.3157]], "relaxed_in": "r²SCAN+U (U = 2.4 eV on Ni and 1 eV on Cr)", "starting_structure": "a calculated one from the Materials Project"}, "values": {"refractive_index_at_long_wavelengths": 2.34, "electronic_permittivity": 5.48, "refractive_index_at_589_nm": 1.38, "refractive_index_at_589_nm_by_polarisation": {"across c": 1.46, "along c": 1.21}, "birefringence_at_long_wavelengths": 0.366, "birefringence_at_589_nm": 0.25, "abbe_number": null, "onset_of_direct_absorption_at_1_per_μm_eV": 1.07, "onset_above_band_gap_eV": 0.04, "onset_of_direct_absorption_at_10_per_μm_eV": 1.07, "direct_absorption_at_589_nm_per_μm": 4.8, "efficiency_of_an_ideal_solar_cell_0.5_μm_thick_by_direct_absorption_percent": 28.4}, "ground_state": {"method": "r²SCAN+U", "program": "dft", "energy_above_hull_meV_per_atom": 17, "magnetic_order": "ferrimagnetic", "kind_of_order_is_decided_in_this_method": false}, "notes_on_the_results": {"notes": ["Every transition is moved up by 0.91 eV, which makes the least direct gap 1.07 eV, as in HSE06. The band gap in HSE06 is 1.03 eV, and without phonons nothing is absorbed between the two.", "The transition across r²SCAN+U's least direct gap, at a point near k = (0.36, −0.1, 0.14), is weak: its Kane energy 2|p|²/m is 0.03 eV, as a mean over polarisations (0.01 across c and 0.07 along c). No transition at that point up to 3.0 eV higher has a mean Kane energy of 1 eV. But absorption is strong just above that gap, so the transition across the least direct gap doesn't describe the edge.", "Up to 8 eV, the mean ε₂, smoothed, has peaks of 11 at 1.1 eV and 2.0 at 6.4 eV.", "Light of 589 nm lies above the direct gap, so the index there is the real part of a complex one, which we haven't tested and which can change fast with the wavelength. The mean index rises by 0.3878 from 656 to 486 nm, for an Abbe number of 1.0, which doesn't count, since the crystal absorbs at or near those wavelengths.", "Sunlight (AM1.5G) offers 46.8 mA/cm² above the band gap of 1.03 eV, of which a film 500 nm thick on a mirror, with no reflection at its front, absorbs 42.0. With only the radiative loss of a perfect absorber with that gap, a film's efficiency would be 28.4%. That is as uncertain as the absorption near the edge.", "The shift exceeds the gap that it corrects, so the strength of the absorption near the edge is uncertain. Where that absorption is strong, the index is uncertain too, even at long wavelengths. In a magnet one shift for all transitions is crude, and those within an ion's own shell, which colour many such crystals, are missing.", "The remaining notes are on the crystal's structure and ground state.", "The magnetic order is undecided, since the lowest states are too close to rank with confidence."]}, "run_times": {"this_property": ["HSE06 single point with band energies (34 atoms, 16 k-points, bands at 3 k-points, spin-polarised): 2.2 min on 16 vCPUs (AMD EPYC).", "r²SCAN+U single point with independent-particle optics, 2 runs (34 atoms, 6×6×6 k-mesh, spin-polarised): 3.5 min (1 k-point for the optics, 59 empty bands) and 62 min (114 empty bands) on 16 vCPUs (AMD EPYC).", "Together these used 18 vCPU-hours."]}}